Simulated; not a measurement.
{"material": "amorphous La₀.₇Si₀.₃O₁.₂N₀.₃ on GaN", "family": "amorphous insulators on GaN and silicon carbide", "design": {"channel": "GaN", "host": "La", "guest": "Si", "share": 0.3, "nitrogen": 0.2}, "what": "one cell of amorphous La₀.₇Si₀.₃O₁.₂N₀.₃", "formula": "La28N12O48Si12", "method": "Quenched from the melt with the learned potential PET-MAD, which also gave the vibrations, and relaxed with its cell in r²SCAN (our DFT code). The gap with vibrations is from one snapshot, so its difference from the gap at rest is noisy. A gap is at Γ. It passes over one filled level for every 20 anions, and up to as many empty ones that are spread over fewer than ten atoms. The optical permittivity is from r²SCAN in VASP.", "check_against_measurements": {"summary": "Barriers for holes were compared with 18 photoemission values from three groups, mostly of simple oxides on GaN. A change of insulator within one group's values was 0.63 eV off, against 1.03 eV for predicting no change, but among the metal oxides alone it was hardly better than predicting no change. Barriers for electrons failed the same check (1.6 eV off, no better than no change), and oxynitrides, the interface's own dipole and the other properties are unchecked.", "properties": {"barrier for holes": {"bar": "missed, with an error in a change of 0.63 eV, where 0.5 was allowed and predicting no change gives 1.03", "least_change_taken_as_resolved": "0.65 eV"}}, "failed": {"barrier for electrons": "an error in a change of 1.63 eV, against a bar of 0.50 and 1.60 for predicting no change"}}, "known_limit": "Against 12 measured cases on GaN and SiC, ten of this method's conduction edges were within about 0.8 eV, as often high as low. MgO's was about 3 eV too low, and that of an oxide of Al and Ti 1.5 eV too high. So a change in the barrier for electrons between insulators was no better than predicting none.", "caveats": ["By our own rule, a cell is partly crystallised if its cations' strongest Bragg peak is over half a perfect crystal's. Glassy ones have 0.15 to 0.4 of it, and some lie between.", "The hybrid's gaps of these glasses can miss those of real films by about 2 eV either way. Silica's is 9.9 eV against a measured 8.9 (Afanas'ev and Stesmans, 2000), and MgO's barriers on GaN are 2.3 eV for holes and 0.1 for electrons, against a measured 1.2 and 2.8 (Supardan and colleagues, 2019)."], "quench_ps": 13.8, "partly_crystallised": false, "density_g_cm3": 5.171, "optical_permittivity_zz": 3.962, "gap_ev": {"r2scan": 2.835, "hse06": 3.674, "dielectric_dependent_pbe0": 4.42, "dielectric_dependent_pbe0_with_vibrations": 4.357}, "cations": {"La": {"anions_around": 6.393, "median_bond_angstrom": 2.51}, "Si": {"anions_around": 4.0, "median_bond_angstrom": 1.661}}, "largest_force_left_ev_angstrom": 0.018, "structure_from_learned_potential": {"lattice_angstrom": [[11.766, 0.0, 0.0], [0.0, 11.766, 0.0], [0.0, 0.0, 11.766]], "sites_fractional": [["O", 0.2408, 0.6792, 0.7684], ["Si", 0.5606, 0.1551, 0.5284], ["N", 0.5301, 0.9839, 0.2405], ["O", 0.5126, 0.5215, 0.4034], ["La", 0.7793, 0.8932, 0.5609], ["Si", 0.9301, 0.562, 0.8907], ["N", 0.593, 0.2486, 0.6331], ["La", 0.7311, 0.3823, 0.7245], ["O", 0.7756, 0.4782, 0.5562], ["O", 0.1242, 0.1096, 0.2741], ["La", 0.743, 0.7966, 0.234], ["N", 0.0945, 0.8369, 0.4385], ["Si", 0.9807, 0.7482, 0.3995], ["O", 0.9921, 0.0604, 0.7979], ["N", 0.3883, 0.4002, 0.7833], ["La", 0.2605, 0.1661, 0.4087], ["La", 0.9677, 0.188, 0.5323], ["La", 0.9858, 0.636, 0.1547], ["N", 0.9917, 0.4493, 0.9556], ["La", 0.956, 0.537, 0.5674], ["O", 0.1914, 0.2812, 0.811], ["O", 0.6581, 0.8146, 0.4138], ["Si", 0.8626, 0.0315, 0.0632], ["La", 0.5575, 0.9248, 0.0402], ["N", 0.6237, 0.6884, 0.6851], ["O", 0.4617, 0.5685, 0.9323], ["O", 0.3182, 0.98, 0.3244], ["O", 0.0801, 0.4448, 0.1775], ["O", 0.774, 0.0252, 0.7203], ["Si", 0.0763, 0.9401, 0.5407], ["Si", 0.8776, 0.9878, 0.8025], ["O", 0.5631, 0.1087, 0.9693], ["La", 0.1828, 0.4938, 0.7778], ["N", 0.187, 0.787, 0.061], ["N", 0.3342, 0.9876, 0.0879], ["N", 0.1482, 0.0651, 0.542], ["O", 0.531, 0.2313, 0.4148], ["O", 0.1743, 0.5289, 0.575], ["O", 0.7741, 0.2367, 0.8434], ["Si", 0.1033, 0.4149, 0.0422], ["La", 0.4503, 0.3849, 0.5587], ["La", 0.6687, 0.6302, 0.5046], ["La", 0.461, 0.349, 0.2474], ["O", 0.0438, 0.6194, 0.3758], ["O", 0.6477, 0.3086, 0.1973], ["O", 0.9485, 0.6833, 0.9585], ["Si", 0.2868, 0.8783, 0.0055], ["O", 0.1175, 0.2764, 0.0404], ["La", 0.089, 0.7985, 0.8459], ["La", 0.2803, 0.0189, 0.6872], ["O", 0.9392, 0.3361, 0.6835], ["O", 0.3721, 0.8474, 0.6196], ["O", 0.6697, 0.749, 0.0283], ["O", 0.4018, 0.7973, 0.9808], ["O", 0.6026, 0.4074, 0.8915], ["O", 0.1252, 0.8717, 0.6565], ["O", 0.9895, 0.0032, 0.1008], ["La", 0.6728, 0.2564, 0.0111], ["La", 0.5921, 0.09, 0.7768], ["O", 0.3117, 0.2548, 0.6221], ["O", 0.5763, 0.8928, 0.832], ["O", 0.3315, 0.3574, 0.4064], ["La", 0.4497, 0.7449, 0.7771], ["O", 0.6546, 0.0579, 0.4883], ["O", 0.3956, 0.7133, 0.4009], ["Si", 0.3945, 0.033, 0.2159], ["O", 0.2111, 0.4878, 0.9948], ["La", 0.1218, 0.9212, 0.2301], ["Si", 0.4429, 0.6109, 0.3214], ["O", 0.4344, 0.3598, 0.0217], ["Si", 0.3203, 0.2724, 0.7586], ["O", 0.8278, 0.981, 0.9353], ["O", 0.3799, 0.1601, 0.8156], ["O", 0.8545, 0.1716, 0.0647], ["La", 0.3097, 0.1844, 0.0178], ["O", 0.9912, 0.5887, 0.7665], ["N", 0.3758, 0.1785, 0.2095], ["La", 0.4784, 0.9044, 0.4316], ["O", 0.9435, 0.9828, 0.541], ["La", 0.6849, 0.1321, 0.2939], ["O", 0.5203, 0.6417, 0.2086], ["O", 0.8986, 0.8546, 0.7669], ["O", 0.796, 0.608, 0.1787], ["O", 0.7923, 0.5485, 0.878], ["O", 0.4517, 0.0708, 0.5623], ["La", 0.739, 0.7527, 0.8361], ["La", 0.1735, 0.4645, 0.3708], ["La", 0.2339, 0.7244, 0.5515], ["La", 0.3261, 0.6313, 0.0721], ["O", 0.3336, 0.5458, 0.2605], ["La", 0.9957, 0.2284, 0.2218], ["O", 0.2473, 0.927, 0.8794], ["O", 0.0764, 0.302, 0.4106], ["N", 0.878, 0.7175, 0.4996], ["O", 0.8655, 0.1739, 0.36], ["Si", 0.4652, 0.4308, 0.9032], ["La", 0.6548, 0.5631, 0.0608], ["O", 0.7596, 0.9851, 0.1447], ["La", 0.9788, 0.2477, 0.8621], ["N", 0.9398, 0.7941, 0.2666]]}, "structure_after_r2scan": {"lattice_angstrom": [[11.844, -0.206, 0.009], [-0.206, 12.162, 0.058], [0.009, 0.058, 11.512]], "sites_fractional": [["O", 0.2534, 0.6768, 0.7585], ["Si", 0.5608, 0.148, 0.5346], ["N", 0.5336, 0.988, 0.2439], ["O", 0.5044, 0.5166, 0.4118], ["La", 0.7792, 0.8918, 0.5421], ["Si", 0.9257, 0.5661, 0.8879], ["N", 0.6008, 0.2427, 0.6348], ["La", 0.7284, 0.3782, 0.7199], ["O", 0.7615, 0.4957, 0.5613], ["O", 0.156, 0.1246, 0.2307], ["La", 0.7616, 0.7907, 0.2236], ["N", 0.1004, 0.8359, 0.4333], ["Si", 0.9882, 0.7473, 0.3939], ["O", 0.9851, 0.0898, 0.761], ["N", 0.3771, 0.3904, 0.7849], ["La", 0.2643, 0.1654, 0.4028], ["La", 0.9776, 0.1739, 0.543], ["La", 0.9977, 0.6337, 0.1528], ["N", 0.974, 0.4521, 0.9557], ["La", 0.9455, 0.547, 0.5665], ["O", 0.1649, 0.2985, 0.7851], ["O", 0.6612, 0.8169, 0.3958], ["Si", 0.857, 0.0449, 0.0707], ["La", 0.5592, 0.9237, 0.0457], ["N", 0.6364, 0.7309, 0.667], ["O", 0.4528, 0.5638, 0.9254], ["O", 0.3244, 0.9828, 0.3332], ["O", 0.0653, 0.4392, 0.1836], ["O", 0.7794, 0.9923, 0.7212], ["Si", 0.0835, 0.9333, 0.5388], ["Si", 0.8939, 0.9963, 0.7999], ["O", 0.5739, 0.1023, 0.9695], ["La", 0.1853, 0.4969, 0.7744], ["N", 0.1875, 0.7834, 0.0672], ["N", 0.3327, 0.9816, 0.0951], ["N", 0.1558, 0.0559, 0.5358], ["O", 0.5114, 0.2168, 0.424], ["O", 0.1681, 0.5296, 0.5715], ["O", 0.7632, 0.2344, 0.8461], ["Si", 0.0853, 0.4197, 0.0429], ["La", 0.4504, 0.3676, 0.5635], ["La", 0.6622, 0.6389, 0.4956], ["La", 0.465, 0.3472, 0.2487], ["O", 0.0483, 0.6219, 0.3787], ["O", 0.6454, 0.3038, 0.2083], ["O", 0.9531, 0.6805, 0.9592], ["Si", 0.291, 0.8727, 0.0117], ["O", 0.1012, 0.2868, 0.0327], ["La", 0.102, 0.7835, 0.8473], ["La", 0.2861, 0.0175, 0.6905], ["O", 0.9243, 0.3403, 0.6769], ["O", 0.3737, 0.846, 0.6161], ["O", 0.6732, 0.7512, 0.0209], ["O", 0.4037, 0.7953, 0.9881], ["O", 0.5945, 0.4108, 0.8875], ["O", 0.1313, 0.8664, 0.6557], ["O", 0.9827, 0.0268, 0.1162], ["La", 0.6559, 0.2616, 0.0142], ["La", 0.6169, 0.0837, 0.7788], ["O", 0.3132, 0.2369, 0.6261], ["O", 0.5796, 0.8969, 0.8402], ["O", 0.3284, 0.3543, 0.4058], ["La", 0.4551, 0.7579, 0.7745], ["O", 0.653, 0.0585, 0.4861], ["O", 0.4119, 0.7105, 0.4039], ["Si", 0.4008, 0.0327, 0.2199], ["O", 0.1923, 0.4997, 0.0003], ["La", 0.1267, 0.9271, 0.2256], ["Si", 0.4404, 0.6041, 0.3258], ["O", 0.4286, 0.3639, 0.0283], ["Si", 0.2975, 0.2703, 0.7628], ["O", 0.8444, 0.021, 0.9313], ["O", 0.3305, 0.1626, 0.8393], ["O", 0.8291, 0.1745, 0.095], ["La", 0.2796, 0.1755, 0.0444], ["O", 0.9968, 0.592, 0.7647], ["N", 0.3913, 0.1739, 0.2078], ["La", 0.4852, 0.9028, 0.4354], ["O", 0.9517, 0.97, 0.5427], ["La", 0.6881, 0.1284, 0.2902], ["O", 0.5166, 0.6225, 0.2064], ["O", 0.9306, 0.8698, 0.8025], ["O", 0.8005, 0.6087, 0.1703], ["O", 0.7891, 0.5628, 0.8659], ["O", 0.4668, 0.058, 0.5906], ["La", 0.7475, 0.7738, 0.8293], ["La", 0.1692, 0.4555, 0.3793], ["La", 0.2357, 0.7241, 0.5459], ["La", 0.3288, 0.6271, 0.0738], ["O", 0.3219, 0.5508, 0.2712], ["La", 0.9979, 0.2204, 0.2249], ["O", 0.2558, 0.9153, 0.8795], ["O", 0.0846, 0.2822, 0.4088], ["N", 0.877, 0.72, 0.4882], ["O", 0.8723, 0.1546, 0.3689], ["Si", 0.457, 0.4289, 0.9032], ["La", 0.6581, 0.5691, 0.0489], ["O", 0.7581, 0.9737, 0.1388], ["La", 0.9675, 0.2584, 0.8572], ["N", 0.9554, 0.7911, 0.2556]]}, "run_times": ["r²SCAN and HSE06 on the channel's crystal in our DFT code (4 atoms): 11 s on 16 vCPUs (Intel Xeon).", "melt, quench and vibrations of the glass with PET-MAD, 6 runs (100 atoms): 1,238 to 1,759 s each on 4 vCPUs (AMD EPYC).", "r²SCAN relaxation of the glass in our DFT code, 6 runs (100 atoms): 263 to 801 s each on 16 vCPUs (Intel Xeon).", "levels of the glass in our DFT code, once with HSE06 and twice with dielectric-dependent PBE0, 6 runs (100 atoms): 248 to 489 s each on 16 vCPUs (AMD EPYC, Intel Xeon).", "melt and quench of the insulator on the channel with PET-MAD, 10 runs (276 atoms): 1,114 to 1,629 s each on 16 vCPUs (AMD EPYC).", "r²SCAN relaxation of the stack in our DFT code, 10 runs (366 atoms): 523 to 2,220 s each on 16 vCPUs (Intel Xeon)."]}